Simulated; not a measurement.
{"material": "amorphous Y₀.₈Sr₀.₂O₁.₂N₀.₁₃ on SiGe₃", "family": "amorphous insulators on silicon, germanium and other cubic channels", "design": {"channel": "SiGe3", "host": "Y", "guest": "Sr", "share": 0.2, "nitrogen": 0.1}, "what": "one periodic stack of amorphous Y₀.₈Sr₀.₂O₁.₂N₀.₁₃ and SiGe₃(001), with two interfaces", "formula": "Sr10Y40Ge64N8O74Si24", "method": "A stack is periodic, with two abrupt interfaces on SiGe₃(001), and has no native oxide, interlayer, hydrogen or fixed charge. The insulator has just enough extra anions to take the electrons of the faces' cut bonds. The channel is an unstrained, ordered cell of eight atoms, and not a random alloy. The insulator was melted and quenched between the faces by the learned potential PET-MAD, with every mass set to 25 u, under restraints that keep the channel whole, its back bonds free of anions, the anions apart and the film unpolarised. Then r²SCAN relaxed it for up to about eight steps at one k-point, with the channel's inner planes held, and lined up the two sides by the potentials at their atoms. The insulator's edges are medians over 6 cells of the glass alone, which PET-MAD quenched and r²SCAN relaxed. They are from PBE0 with 1/ε∞ of exact exchange, in one snapshot of PET-MAD's zero-point and 300 K vibrations. The channel's edges are HSE06's at r²SCAN's lattice, with the valence edge raised as spin–orbit coupling raises r²SCAN's. The code is our DFT code, but for the channel's lattice and spin–orbit shift and the glass's ε∞, which are VASP's.", "check_against_measurements": {"summary": "This method failed its check, against internal photoemission from one group on 12 channels and photoemission from seven groups on silicon. Between channels, a change in the insulator's conduction edge over the channel's valence edge was 0.68 eV off (root mean square), where 0.5 was allowed and predicting no change gives 0.70. A change of insulator was 0.69 eV off for electrons, against 0.64, and 0.87 for holes, against 0.92. Without silica, both were about twice as far off as predicting no change. Against internal photoemission, the conduction edges of insulators other than silica lay 0.5 eV too low on silicon, on average, and 0.5 eV too high on germanium. Barriers for holes were 0.7 eV too high on average, and Al₂O₃'s and HfO₂'s on silicon 0.9 to 2.3 eV too high. Nine of the alloy channels weren't compared, SiGe among them. The channel's gap, which the barrier for electrons subtracts, is unchecked, as are the density, the permittivity and the bonds.", "properties": {}}, "caveats": ["The potential feels no long-range field, and it sets where the ions near the interface end up, and so the interface's dipole. Melting eight pairs again in r²SCAN moved their mean barriers by up to 0.7 eV, and the standard errors leave that out.", "A stack has a gap if r²SCAN gives it over 0.3 eV at its one k-point. The others are averaged in, and the mean is unsound if they are the majority.", "By our own rule, a cell is partly crystallised if its cations' strongest Bragg peak is over half a perfect crystal's. Glassy ones have 0.15 to 0.4 of it, and some lie between.", "The hybrid's gaps of these glasses can miss those of real films by about 2 eV either way. Silica's is 9.9 eV against a measured 8.9 (Afanas'ev and Stesmans, 2000)."], "this_stack": {"electron_barrier_ev": 1.399, "hole_barrier_ev": 1.957, "r2scan_gap_at_one_k_point_ev": 0.992}, "mean_of_all_stacks": {"electron_barrier_ev": 1.843, "hole_barrier_ev": 1.515, "percent_with_a_gap": 50.0}, "partly_crystallised": false, "strongest_bragg_peak_of_the_cations": 0.276, "mean_atom_of_the_channel_faces": {"bonds_to_insulator_anions": 1.938, "bonds_to_insulator_cations": 0.0, "bonds_along_the_face": 0.0, "share_with_under_four_bonds": 0.062}, "largest_force_left_ev_angstrom": 0.084, "quench_ps": 13.8, "structure_from_learned_potential": {"lattice_angstrom": [[11.229, 0.0, 0.0], [0.0, 11.229, 0.0], [0.0, 0.0, 33.317]], "sites_fractional": [["Ge", 0.9584, 0.9853, 0.4254], ["Ge", 0.2722, 0.251, 0.4183], ["Ge", 0.9919, 0.4902, 0.4252], ["Ge", 0.2592, 0.7708, 0.4332], ["Ge", 0.483, 0.9743, 0.4231], ["Ge", 0.7734, 0.2895, 0.4145], ["Ge", 0.4754, 0.4944, 0.4185], ["Ge", 0.7493, 0.7691, 0.4142], ["Ge", 0.3787, 0.1129, 0.3767], ["Ge", 0.3555, 0.6392, 0.3809], ["Ge", 0.8678, 0.1256, 0.3777], ["Ge", 0.8787, 0.6247, 0.3798], ["Si", 0.1277, 0.3776, 0.3814], ["Si", 0.128, 0.8821, 0.3859], ["Si", 0.6255, 0.3926, 0.3763], ["Si", 0.62, 0.8857, 0.3748], ["Si", 0.2437, 0.9965, 0.3383], ["Si", 0.2478, 0.5, 0.3385], ["Si", 0.7477, 0.0028, 0.3356], ["Si", 0.7531, 0.5063, 0.3364], ["Ge", 0.0038, 0.2514, 0.3386], ["Ge", 0.0067, 0.7566, 0.3402], ["Ge", 0.5046, 0.252, 0.3379], ["Ge", 0.4973, 0.7493, 0.3377], ["Ge", 0.1264, 0.1236, 0.2949], ["Ge", 0.3736, 0.3764, 0.2949], ["Ge", 0.1264, 0.6236, 0.2949], ["Ge", 0.3736, 0.8764, 0.2949], ["Ge", 0.6264, 0.1236, 0.2949], ["Ge", 0.8736, 0.3764, 0.2949], ["Ge", 0.6264, 0.6236, 0.2949], ["Ge", 0.8736, 0.8764, 0.2949], ["Ge", 0.0014, 0.9986, 0.2518], ["Ge", 0.2486, 0.2514, 0.2518], ["Ge", 0.0014, 0.4986, 0.2518], ["Ge", 0.2486, 0.7514, 0.2518], ["Ge", 0.5014, 0.9986, 0.2518], ["Ge", 0.7486, 0.2514, 0.2518], ["Ge", 0.5014, 0.4986, 0.2518], ["Ge", 0.7486, 0.7514, 0.2518], ["Ge", 0.3736, 0.1236, 0.2097], ["Ge", 0.3736, 0.6236, 0.2097], ["Ge", 0.8736, 0.1236, 0.2097], ["Ge", 0.8736, 0.6236, 0.2097], ["Si", 0.1264, 0.3764, 0.2097], ["Si", 0.1264, 0.8764, 0.2097], ["Si", 0.6264, 0.3764, 0.2097], ["Si", 0.6264, 0.8764, 0.2097], ["Si", 0.2486, 0.9986, 0.1685], ["Si", 0.2486, 0.4986, 0.1685], ["Si", 0.7486, 0.9986, 0.1685], ["Si", 0.7486, 0.4986, 0.1685], ["Ge", 0.0014, 0.2514, 0.1685], ["Ge", 0.0014, 0.7514, 0.1685], ["Ge", 0.5014, 0.2514, 0.1685], ["Ge", 0.5014, 0.7514, 0.1685], ["Ge", 0.1264, 0.1236, 0.1264], ["Ge", 0.3736, 0.3764, 0.1264], ["Ge", 0.1264, 0.6236, 0.1264], ["Ge", 0.3736, 0.8764, 0.1264], ["Ge", 0.6264, 0.1236, 0.1264], ["Ge", 0.8736, 0.3764, 0.1264], ["Ge", 0.6264, 0.6236, 0.1264], ["Ge", 0.8736, 0.8764, 0.1264], ["Ge", 0.0031, 0.9974, 0.0837], ["Ge", 0.2516, 0.2503, 0.0844], ["Ge", 0.0049, 0.496, 0.0826], ["Ge", 0.2535, 0.7496, 0.0802], ["Ge", 0.5035, 0.9981, 0.0796], ["Ge", 0.75, 0.2509, 0.0823], ["Ge", 0.4972, 0.5058, 0.0825], ["Ge", 0.7455, 0.756, 0.0821], ["Ge", 0.3716, 0.1295, 0.0397], ["Ge", 0.3833, 0.631, 0.0341], ["Ge", 0.8784, 0.1215, 0.0411], ["Ge", 0.8731, 0.6227, 0.0433], ["Si", 0.1398, 0.3769, 0.0414], ["Si", 0.1313, 0.8826, 0.0403], ["Si", 0.6289, 0.3859, 0.043], ["Si", 0.6354, 0.8835, 0.0342], ["Si", 0.2277, 0.0271, 0.9985], ["Si", 0.2785, 0.4751, 0.9979], ["Si", 0.7877, 0.9858, 0.9946], ["Si", 0.7367, 0.518, 0.0017], ["Ge", 0.0285, 0.2314, 0.0022], ["Ge", 0.9906, 0.7597, 0.0032], ["Ge", 0.4917, 0.2771, 0.0014], ["Ge", 0.5326, 0.7444, 0.9876], ["O", 0.7572, 0.4596, 0.7357], ["O", 0.7805, 0.9294, 0.5372], ["O", 0.2845, 0.9832, 0.7922], ["Y", 0.2079, 0.0577, 0.6112], ["O", 0.4339, 0.4676, 0.6952], ["Y", 0.2986, 0.3988, 0.9063], ["O", 0.9164, 0.5548, 0.8837], ["O", 0.4447, 0.5723, 0.6024], ["Y", 0.5024, 0.7094, 0.4921], ["O", 0.987, 0.4575, 0.8003], ["Y", 0.8418, 0.3958, 0.8479], ["O", 0.2016, 0.036, 0.5471], ["O", 0.852, 0.0967, 0.7735], ["O", 0.5364, 0.7293, 0.726], ["O", 0.1064, 0.4007, 0.8927], ["O", 0.9283, 0.2787, 0.5386], ["O", 0.1314, 0.122, 0.9781], ["Y", 0.4323, 0.3253, 0.7445], ["N", 0.8819, 0.3827, 0.4411], ["Y", 0.725, 0.0636, 0.4949], ["Y", 0.8175, 0.2478, 0.5898], ["Y", 0.1504, 0.7945, 0.6858], ["Y", 0.0768, 0.17, 0.8936], ["Y", 0.5276, 0.1866, 0.5853], ["O", 0.1765, 0.3984, 0.637], ["O", 0.4407, 0.2422, 0.8062], ["O", 0.7203, 0.2902, 0.8099], ["Y", 0.318, 0.4319, 0.5915], ["Sr", 0.7615, 0.0933, 0.8401], ["Y", 0.7539, 0.2401, 0.7479], ["O", 0.0457, 0.5582, 0.4695], ["Y", 0.6305, 0.6041, 0.7692], ["O", 0.6849, 0.2108, 0.5359], ["O", 0.2892, 0.6662, 0.6627], ["O", 0.2106, 0.5712, 0.5663], ["Y", 0.7905, 0.7444, 0.6745], ["O", 0.8138, 0.7023, 0.7625], ["O", 0.8503, 0.8707, 0.4404], ["O", 0.401, 0.3038, 0.5532], ["O", 0.7754, 0.5212, 0.5395], ["O", 0.5652, 0.0558, 0.8754], ["Y", 0.0011, 0.4922, 0.9403], ["N", 0.2197, 0.289, 0.7329], ["O", 0.0699, 0.9783, 0.8828], ["O", 0.5188, 0.7444, 0.8142], ["O", 0.883, 0.8758, 0.9866], ["O", 0.6975, 0.2416, 0.4588], ["Y", 0.641, 0.8912, 0.5836], ["Y", 0.3314, 0.7444, 0.5976], ["O", 0.7607, 0.8907, 0.8187], ["O", 0.2699, 0.7283, 0.7881], ["Y", 0.3054, 0.8016, 0.9241], ["O", 0.1803, 0.8665, 0.6235], ["O", 0.6733, 0.6046, 0.6467], ["Y", 0.5674, 0.8584, 0.8688], ["N", 0.9703, 0.6669, 0.6809], ["O", 0.0568, 0.9274, 0.7295], ["O", 0.3262, 0.2041, 0.901], ["Y", 0.56, 0.3692, 0.8372], ["O", 0.4869, 0.4816, 0.7862], ["O", 0.9464, 0.062, 0.4717], ["Y", 0.636, 0.5462, 0.5841], ["Sr", 0.4974, 0.015, 0.6746], ["O", 0.3872, 0.3614, 0.4274], ["Sr", 0.4837, 0.2783, 0.4867], ["N", 0.3924, 0.8633, 0.4504], ["O", 0.7706, 0.9183, 0.7054], ["O", 0.6414, 0.6154, 0.9834], ["O", 0.6656, 0.7247, 0.4566], ["O", 0.0211, 0.6989, 0.9549], ["O", 0.6397, 0.3523, 0.6021], ["Y", 0.769, 0.2535, 0.9365], ["O", 0.8134, 0.8602, 0.6231], ["O", 0.5367, 0.0461, 0.4682], ["Y", 0.9218, 0.5539, 0.7445], ["Y", 0.3481, 0.108, 0.8399], ["Y", 0.1537, 0.6621, 0.5123], ["Sr", 0.9151, 0.8595, 0.9139], ["Y", 0.2322, 0.4862, 0.6919], ["O", 0.4498, 0.4887, 0.8784], ["O", 0.6836, 0.0879, 0.6203], ["O", 0.8001, 0.4539, 0.9632], ["O", 0.9728, 0.2863, 0.9556], ["O", 0.7739, 0.05, 0.9514], ["O", 0.5778, 0.2223, 0.7182], ["Y", 0.8693, 0.9122, 0.7615], ["Y", 0.8006, 0.3662, 0.5034], ["O", 0.207, 0.5112, 0.9571], ["O", 0.5646, 0.2135, 0.959], ["O", 0.3828, 0.1258, 0.6276], ["O", 0.4924, 0.824, 0.6283], ["O", 0.849, 0.2203, 0.6893], ["Y", 0.4038, 0.8328, 0.7646], ["Y", 0.4856, 0.6463, 0.6696], ["O", 0.6894, 0.3614, 0.8907], ["O", 0.3351, 0.7827, 0.5303], ["O", 0.3795, 0.3807, 0.9776], ["O", 0.2724, 0.1843, 0.467], ["Sr", 0.645, 0.5733, 0.9101], ["N", 0.3538, 0.9222, 0.876], ["Y", 0.1957, 0.0549, 0.7407], ["O", 0.7075, 0.5434, 0.8291], ["Sr", 0.9746, 0.9149, 0.5744], ["O", 0.2323, 0.6886, 0.8737], ["O", 0.1619, 0.1814, 0.8332], ["O", 0.8997, 0.3866, 0.6269], ["Sr", 0.6833, 0.3861, 0.671], ["O", 0.4983, 0.5231, 0.4709], ["O", 0.0108, 0.7265, 0.5452], ["Y", 0.3607, 0.9766, 0.5123], ["Y", 0.019, 0.2821, 0.6619], ["Y", 0.8342, 0.041, 0.6596], ["O", 0.0105, 0.7503, 0.8309], ["Y", 0.1457, 0.3325, 0.795], ["Sr", 0.0898, 0.1815, 0.5067], ["O", 0.5092, 0.0104, 0.5515], ["N", 0.4982, 0.7786, 0.9359], ["O", 0.3129, 0.9325, 0.7097], ["O", 0.6092, 0.7218, 0.5467], ["Sr", 0.8193, 0.717, 0.5103], ["Y", 0.3736, 0.6062, 0.8284], ["Y", 0.8182, 0.7111, 0.8349], ["Y", 0.1786, 0.8622, 0.8382], ["N", 0.0045, 0.1175, 0.6246], ["Sr", 0.0159, 0.5577, 0.6067], ["O", 0.3057, 0.9678, 0.963], ["Y", 0.4497, 0.0734, 0.9273], ["Y", 0.0867, 0.575, 0.8491], ["N", 0.0629, 0.592, 0.6945], ["O", 0.7304, 0.7644, 0.8896], ["O", 0.239, 0.4669, 0.826], ["O", 0.8916, 0.2216, 0.8814]]}, "structure_after_r2scan": {"lattice_angstrom": [[11.229, 0.0, 0.0], [0.0, 11.229, 0.0], [0.0, 0.0, 33.317]], "sites_fractional": [["Ge", 0.9562, 0.9848, 0.4247], ["Ge", 0.2666, 0.2541, 0.4167], ["Ge", 0.985, 0.4857, 0.4254], ["Ge", 0.2557, 0.7634, 0.4332], ["Ge", 0.4773, 0.9685, 0.4236], ["Ge", 0.7705, 0.2819, 0.4149], ["Ge", 0.4761, 0.4893, 0.4174], ["Ge", 0.7459, 0.7691, 0.4145], ["Ge", 0.3738, 0.1107, 0.3774], ["Ge", 0.3555, 0.6355, 0.3807], ["Ge", 0.8665, 0.1237, 0.3768], ["Ge", 0.8751, 0.6237, 0.3807], ["Si", 0.1239, 0.3797, 0.3812], ["Si", 0.1268, 0.8784, 0.3866], ["Si", 0.6261, 0.3874, 0.3764], ["Si", 0.6167, 0.8834, 0.3751], ["Si", 0.2412, 0.9939, 0.338], ["Si", 0.2471, 0.4986, 0.3379], ["Si", 0.7456, 0.0003, 0.3353], ["Si", 0.7514, 0.5047, 0.3364], ["Ge", 0.003, 0.2512, 0.3381], ["Ge", 0.0045, 0.7552, 0.3402], ["Ge", 0.5025, 0.2491, 0.3379], ["Ge", 0.4954, 0.7472, 0.3373], ["Ge", 0.1264, 0.1236, 0.2949], ["Ge", 0.3736, 0.3764, 0.2949], ["Ge", 0.1264, 0.6236, 0.2949], ["Ge", 0.3736, 0.8764, 0.2949], ["Ge", 0.6264, 0.1236, 0.2949], ["Ge", 0.8736, 0.3764, 0.2949], ["Ge", 0.6264, 0.6236, 0.2949], ["Ge", 0.8736, 0.8764, 0.2949], ["Ge", 0.0014, 0.9986, 0.2518], ["Ge", 0.2486, 0.2514, 0.2518], ["Ge", 0.0014, 0.4986, 0.2518], ["Ge", 0.2486, 0.7514, 0.2518], ["Ge", 0.5014, 0.9986, 0.2518], ["Ge", 0.7486, 0.2514, 0.2518], ["Ge", 0.5014, 0.4986, 0.2518], ["Ge", 0.7486, 0.7514, 0.2518], ["Ge", 0.3736, 0.1236, 0.2097], ["Ge", 0.3736, 0.6236, 0.2097], ["Ge", 0.8736, 0.1236, 0.2097], ["Ge", 0.8736, 0.6236, 0.2097], ["Si", 0.1264, 0.3764, 0.2097], ["Si", 0.1264, 0.8764, 0.2097], ["Si", 0.6264, 0.3764, 0.2097], ["Si", 0.6264, 0.8764, 0.2097], ["Si", 0.2486, 0.9986, 0.1685], ["Si", 0.2486, 0.4986, 0.1685], ["Si", 0.7486, 0.9986, 0.1685], ["Si", 0.7486, 0.4986, 0.1685], ["Ge", 0.0014, 0.2514, 0.1685], ["Ge", 0.0014, 0.7514, 0.1685], ["Ge", 0.5014, 0.2514, 0.1685], ["Ge", 0.5014, 0.7514, 0.1685], ["Ge", 0.1264, 0.1236, 0.1264], ["Ge", 0.3736, 0.3764, 0.1264], ["Ge", 0.1264, 0.6236, 0.1264], ["Ge", 0.3736, 0.8764, 0.1264], ["Ge", 0.6264, 0.1236, 0.1264], ["Ge", 0.8736, 0.3764, 0.1264], ["Ge", 0.6264, 0.6236, 0.1264], ["Ge", 0.8736, 0.8764, 0.1264], ["Ge", 0.0034, 0.9956, 0.0842], ["Ge", 0.2535, 0.2477, 0.0849], ["Ge", 0.0061, 0.494, 0.0832], ["Ge", 0.2548, 0.7465, 0.0809], ["Ge", 0.5054, 0.9951, 0.0804], ["Ge", 0.7513, 0.2481, 0.0829], ["Ge", 0.4983, 0.5031, 0.0828], ["Ge", 0.7469, 0.7534, 0.0827], ["Ge", 0.3719, 0.1231, 0.0405], ["Ge", 0.3816, 0.6251, 0.0339], ["Ge", 0.8765, 0.1165, 0.0411], ["Ge", 0.8721, 0.6175, 0.0439], ["Si", 0.1392, 0.3726, 0.0417], ["Si", 0.1302, 0.8769, 0.0412], ["Si", 0.628, 0.3794, 0.0435], ["Si", 0.6347, 0.8769, 0.0347], ["Si", 0.2282, 0.0195, 0.9999], ["Si", 0.2783, 0.4671, 0.9976], ["Si", 0.7874, 0.977, 0.9952], ["Si", 0.7356, 0.5116, 0.0025], ["Ge", 0.0288, 0.2251, 0.0035], ["Ge", 0.9896, 0.754, 0.0041], ["Ge", 0.4916, 0.2684, 0.0019], ["Ge", 0.5322, 0.7364, 0.9883], ["O", 0.7601, 0.4438, 0.7367], ["O", 0.7835, 0.9078, 0.5366], ["O", 0.2871, 0.9659, 0.7926], ["Y", 0.2086, 0.0381, 0.6108], ["O", 0.4328, 0.4497, 0.6968], ["Y", 0.2969, 0.3876, 0.9039], ["O", 0.9177, 0.5436, 0.8843], ["O", 0.4452, 0.548, 0.6037], ["Y", 0.5037, 0.6971, 0.4923], ["O", 0.9927, 0.4431, 0.8007], ["Y", 0.8455, 0.3808, 0.8486], ["O", 0.2041, 0.0191, 0.5469], ["O", 0.8518, 0.0773, 0.7747], ["O", 0.5348, 0.7083, 0.7267], ["O", 0.1033, 0.3876, 0.8933], ["O", 0.9426, 0.2761, 0.541], ["O", 0.1314, 0.115, 0.9805], ["Y", 0.4354, 0.3077, 0.7448], ["N", 0.8806, 0.3727, 0.4414], ["Y", 0.7287, 0.0402, 0.4932], ["Y", 0.829, 0.2289, 0.5896], ["Y", 0.1493, 0.7731, 0.6859], ["Y", 0.0809, 0.1544, 0.8938], ["Y", 0.5369, 0.1666, 0.5841], ["O", 0.1811, 0.3754, 0.6368], ["O", 0.4422, 0.2274, 0.8071], ["O", 0.7252, 0.2742, 0.8112], ["Y", 0.3201, 0.4088, 0.5904], ["Sr", 0.7647, 0.0782, 0.8413], ["Y", 0.7579, 0.2238, 0.7488], ["O", 0.035, 0.5546, 0.4703], ["Y", 0.6331, 0.5861, 0.769], ["O", 0.7032, 0.1843, 0.5369], ["O", 0.2916, 0.6477, 0.6635], ["O", 0.2147, 0.5534, 0.5671], ["Y", 0.7929, 0.7249, 0.6733], ["O", 0.8153, 0.6838, 0.7651], ["O", 0.8421, 0.8766, 0.4399], ["O", 0.4121, 0.2868, 0.5519], ["O", 0.7671, 0.4984, 0.5375], ["O", 0.5635, 0.0453, 0.875], ["Y", 0.0024, 0.4824, 0.9407], ["N", 0.2227, 0.2671, 0.7343], ["O", 0.0752, 0.9628, 0.8849], ["O", 0.5185, 0.7294, 0.8148], ["O", 0.8839, 0.8693, 0.9861], ["O", 0.6974, 0.2264, 0.4589], ["Y", 0.6448, 0.8701, 0.5832], ["Y", 0.3321, 0.721, 0.5979], ["O", 0.7582, 0.8748, 0.8202], ["O", 0.2688, 0.7096, 0.7897], ["Y", 0.3048, 0.7922, 0.9243], ["O", 0.1832, 0.8468, 0.624], ["O", 0.6754, 0.5843, 0.6466], ["Y", 0.5686, 0.8459, 0.8684], ["N", 0.9696, 0.649, 0.6834], ["O", 0.0575, 0.9098, 0.7307], ["O", 0.3235, 0.1918, 0.901], ["Y", 0.5637, 0.3536, 0.8377], ["O", 0.4888, 0.4652, 0.7872], ["O", 0.9441, 0.0583, 0.472], ["Y", 0.6348, 0.5241, 0.5838], ["Sr", 0.4961, 0.9893, 0.6716], ["O", 0.3858, 0.3592, 0.4262], ["Sr", 0.4824, 0.2647, 0.4837], ["N", 0.3904, 0.8541, 0.4508], ["O", 0.7727, 0.8967, 0.7057], ["O", 0.6412, 0.6083, 0.984], ["O", 0.6661, 0.7251, 0.4578], ["O", 0.0228, 0.6888, 0.9569], ["O", 0.6471, 0.3303, 0.602], ["Y", 0.7715, 0.2424, 0.9373], ["O", 0.8163, 0.8423, 0.6232], ["O", 0.5322, 0.037, 0.4692], ["Y", 0.9252, 0.539, 0.7439], ["Y", 0.3498, 0.0923, 0.84], ["Y", 0.154, 0.6451, 0.5131], ["Sr", 0.919, 0.8405, 0.9128], ["Y", 0.2334, 0.4664, 0.6916], ["O", 0.4545, 0.4749, 0.8791], ["O", 0.6804, 0.0638, 0.6222], ["O", 0.8, 0.446, 0.9645], ["O", 0.9725, 0.2792, 0.9573], ["O", 0.7678, 0.0414, 0.9524], ["O", 0.5838, 0.2084, 0.72], ["Y", 0.8688, 0.8932, 0.7619], ["Y", 0.8057, 0.3435, 0.5039], ["O", 0.2085, 0.5011, 0.9565], ["O", 0.5622, 0.2043, 0.9595], ["O", 0.3841, 0.1057, 0.6253], ["O", 0.4943, 0.8014, 0.6284], ["O", 0.8549, 0.1997, 0.6911], ["Y", 0.403, 0.8128, 0.7641], ["Y", 0.4873, 0.6248, 0.6696], ["O", 0.6933, 0.348, 0.8916], ["O", 0.3352, 0.7647, 0.531], ["O", 0.3798, 0.3721, 0.9792], ["O", 0.2636, 0.1929, 0.4657], ["Sr", 0.6455, 0.5586, 0.9104], ["N", 0.3552, 0.9105, 0.8769], ["Y", 0.1974, 0.037, 0.7409], ["O", 0.7084, 0.526, 0.8302], ["Sr", 0.9736, 0.8949, 0.5741], ["O", 0.2343, 0.6744, 0.8746], ["O", 0.1614, 0.1648, 0.8335], ["O", 0.9023, 0.3673, 0.6296], ["Sr", 0.6948, 0.3662, 0.6704], ["O", 0.4992, 0.5155, 0.4699], ["O", 0.0117, 0.706, 0.5468], ["Y", 0.3636, 0.9569, 0.5138], ["Y", 0.0234, 0.2603, 0.6627], ["Y", 0.8343, 0.0213, 0.6601], ["O", 0.0104, 0.7388, 0.8341], ["Y", 0.1513, 0.3168, 0.7959], ["Sr", 0.0936, 0.1686, 0.5075], ["O", 0.5154, 0.9884, 0.5516], ["N", 0.4974, 0.7709, 0.9371], ["O", 0.3139, 0.9137, 0.7105], ["O", 0.6095, 0.7012, 0.5474], ["Sr", 0.8219, 0.6906, 0.5098], ["Y", 0.3777, 0.5896, 0.8289], ["Y", 0.8176, 0.6949, 0.8357], ["Y", 0.1819, 0.8462, 0.8385], ["N", 0.0036, 0.0991, 0.6244], ["Sr", 0.022, 0.5372, 0.6103], ["O", 0.3029, 0.9593, 0.9638], ["Y", 0.4494, 0.0612, 0.9272], ["Y", 0.0885, 0.5613, 0.8493], ["N", 0.0666, 0.5701, 0.6934], ["O", 0.7289, 0.7495, 0.8905], ["O", 0.244, 0.4471, 0.8305], ["O", 0.8942, 0.2072, 0.883]]}, "definitions": "The barrier for holes is the channel's valence edge less the insulator's, and that for electrons is the insulator's conduction edge less the channel's. By our own rule, the glass's valence edge passes over one filled level for every 20 anions, which in oxides usually puts it 0.2 to 0.7 eV under the highest, and with nitrogen can put it further. Its conduction edge passes over up to as many empty levels that are spread over fewer than ten atoms.", "run_times": ["r²SCAN and HSE06 on the channel's crystal in our DFT code (8 atoms): 227 s on 16 vCPUs (AMD EPYC).", "melt, quench and vibrations of the glass with PET-MAD, 6 runs (105 atoms): 1,587 to 2,153 s each on 4 vCPUs (AMD EPYC).", "r²SCAN relaxation of the glass in our DFT code, 6 runs (105 atoms): 114 to 481 s each on 16 vCPUs (AMD EPYC, Intel Xeon).", "levels of the glass in our DFT code, once with HSE06 and twice with dielectric-dependent PBE0, 6 runs (105 atoms): 226 to 676 s each on 16 vCPUs (AMD EPYC, Intel Xeon).", "melt and quench of the insulator on the channel with PET-MAD, 10 runs (220 atoms): 1,095 to 3,314 s each on 16 vCPUs (AMD EPYC).", "r²SCAN relaxation of the stack in our DFT code, 10 runs (220 atoms): 215 to 491 s each on 16 vCPUs (AMD EPYC, Intel Xeon)."]}